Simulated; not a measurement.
{"formula": "Ag2HgSiTe3Se", "space_group": "Cm", "property": "surface energy and band edges", "of": {"face": "(1 1 -1)", "terminations": ["half a plane of Hg, with Te at 0.50 Å beneath it as cut", "half a plane of Hg, with Se at 1.09 Å beneath it as cut"]}, "method": {"name": "r²SCAN+rVV10 on a slab", "program": "dft"}, "notes": ["The cut leaves half of one plane on each side, and a face that ends in a whole plane can have very different values.", "The cut breaks 3.5 Hg–Te (2.79 to 2.80 Å), 2.3 Ag–Se (2.60 Å), 2.3 Ag–Te (2.83 Å) and 1.2 Hg–Se (3.16 Å) bonds per nm², for the two new faces together.", "The slab's two sides differ, so its energy and stress are their means, and any pair of numbers is in the order of the terminations.", "The slab is bare and stoichiometric. A learned potential (PET-OMat) chose its cut and starting positions, from which r²SCAN+rVV10 relaxed it, with its middle held.", "The values leave out spin–orbit coupling.", "The remaining notes are on the crystal's structure and ground state.", "r²SCAN+rVV10 puts Cu's and Ag's filled d levels too high, so such a compound's gap is typically 0.6 to 1.1 eV too narrow, and can close."], "caution": "Some of these results are doubtful; see the notes after them.", "structure": {"cell": {"a": 8.889, "b": 8.701, "c": 7.447, "beta": 125.55}, "sites": [["Ag", "4b", 0, 0.2259, 0], ["Hg", "2a", 0.4059, 0, 0.4877], ["Si", "2a", 0.9628, 0, 0.532], ["Te", "2a", 0.3158, 0, 0.7897], ["Te", "4b", 0.3719, 0.2748, 0.27], ["Se", "2a", 0.8376, 0, 0.7218]], "relaxed_in": "r²SCAN+rVV10", "starting_structure": "a calculated one from the Open Quantum Materials Database", "slab": {"atoms": 64, "thickness_A": 22.0, "surface_cell": {"a": 7.46, "b": 11.69, "gamma": 102.5}}}, "values": {"mean_surface_energy_J_per_m2": null, "ionisation_energy_eV": null, "electron_affinity_eV": null}, "ground_state": {"method": "r²SCAN+rVV10", "program": "dft", "energy_above_hull_meV_per_atom": 45, "magnetic_order": "none"}, "notes_on_the_results": {"notes": ["More than 3.5 Å below the face, neighbouring atoms move 0.6 Å against each other as the slab relaxes, so it may no longer be a piece of this crystal. So its figures are unreliable, and none is given as a value.", "The remaining notes are on the crystal's structure and ground state.", "The crystal's relaxation moved far from the starting structure."], "on_the_method": {"known_error": "None applies, since it gives no value."}}, "run_times": {"this_property": ["The learned potential PET-OMat, first guess at the structure, which DFT may not use (8 atoms): 9 s on 4 vCPUs (AMD EPYC).", "The learned potential PET-OMat, screening and relaxations of candidate slabs, 4 runs (at most 128 atoms): from 67 s (1 face) to 5.6 min (12 faces) on 16 vCPUs, summing to 11 min.", "r²SCAN+rVV10 single point, 24 runs: from 27 s (16 atoms, 64 k-points) to 9.4 min (64 atoms, 40 k-points, cell with vacuum) on 16 vCPUs (AMD EPYC), summing to 69 min.", "r²SCAN+rVV10 single point, 4 runs: from 22 s (8 atoms, 150 k-points) to 87 s (16 atoms, 84 k-points) on 4 vCPUs, summing to 3.2 min.", "r²SCAN+rVV10 single point (48 atoms, 12 k-points, cell with vacuum): 5 s on one H100 GPU.", "r²SCAN+rVV10 relaxation in a fixed cell, 5 runs (6 k-points, cell with vacuum): from 83 s (48 atoms, 7 steps) to 3.3 min (64 atoms, 9 steps) on 16 vCPUs (AMD EPYC), summing to 13 min.", "r²SCAN+rVV10 relaxation in a fixed cell (48 atoms, 6 k-points, cell with vacuum, 6 steps): 8 s on one H100 GPU.", "r²SCAN+rVV10 single point with band energies, 3 runs (64 atoms, 12 k-points, bands at 17 k-points, cell with vacuum): 4.2 to 4.5 min each on 16 vCPUs (AMD EPYC), summing to 13 min.", "r²SCAN+rVV10 single point with band energies (8 atoms, 75 k-points, bands at 1 k-point): 16 s on 4 vCPUs (AMD EPYC).", "HSE06 single point with band energies (8 atoms, 75 k-points, bands at 3 k-points): 34 s on 16 vCPUs (AMD EPYC).", "HSE06 single point (8 atoms, 75 k-points): 1.8 min on 16 vCPUs (Intel Xeon).", "HSE06 single point (48 atoms, 6 k-points, cell with vacuum): 47 min on 32 vCPUs (AMD EPYC).", "Together these used 54 vCPU-hours and 13 s of an H100.", "These runs were for 7 cuts of its faces together."]}}